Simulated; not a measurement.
{"formula": "Cs2O", "space_group": "R-3m", "property": "Bader charges", "method": {"name": "r²SCAN+rVV10, with Bader's analysis of the density", "program": "our DFT code", "known_error": "In our tests on over 100 crystals, our DFT code's and VASP's mean charges of an element differed by 0.01 e in the median, and by about 0.3 e at most, in perchlorates, where our DFT code's match a calculation with all the electrons."}, "notes": ["A Bader charge is not an oxidation state: in a salt it's usually smaller, and in an alloy it also counts how the atoms share the space.", "Our own script averages the atoms' charges, and gives any maximum of the density on a bond between two like atoms of a non-metal or metalloid to those atoms.", "The remaining notes are on the crystal's structure and ground state.", "The gap in r²SCAN+rVV10 is typically 20 to 30% too narrow, by our tests."], "structure": {"cell": {"a": 4.132, "c": 19.421}, "sites": [["Cs", "6c", 0, 0, 0.2553], ["O", "3a", 0, 0, 0]], "relaxed_in": "r²SCAN+rVV10", "starting_structure": "a measured one from the Crystallography Open Database"}, "values": {"mean_charges_e": {"Cs": 0.71, "O": -1.41}, "mean_basin_volumes_Å3": {"Cs": 38.8, "O": 18.1}}, "ground_state": {"method": "r²SCAN+rVV10", "program": "our DFT code", "energy_above_hull_meV_per_atom": 0, "magnetic_order": "none"}, "run_times": {"this_property": ["Our DFT code, r²SCAN+rVV10 single point with Bader charges (3 atoms, 500 k-points): 8 s on 4 vCPUs (AMD EPYC)."]}}